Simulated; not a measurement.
{"layers_of": "NH", "formula": "HN", "series": "Only the coverage changes.", "face": "Al₃Sc(111)", "about": "Part of a network of reactions for the thermal atomic layer deposition of Al3Sc on itself. The slab was cut from the crystal at rev-vdW-DF2's lattice (a = 4.094 Å), and is 7.3 Å thick, with its lowest 50% of atoms held and Al and Sc outermost. In rev-vdW-DF2 it had the lowest surface energy of 9 endings of 5 low-index faces that aren't polar, each in its smallest cell, at chemical potentials midway between those of the film's equilibria with its two neighbouring solids. In rev-vdW-DF2's tests of this slab with Cl, CO and an adatom, a finer k-mesh than the energies' moved an energy of adsorption by up to 0.03 eV (2.3%), a wider cell (where the site was the same) by 0.04 eV (2.8%), and more held layers by 0.11 eV (7.6%), where the percentages are of those energies' mean size.", "method": "Plane-wave PAW DFT in our DFT code. rev-vdW-DF2 made the structures and vibrations, from starts that learned potentials proposed, and r²SCAN+rVV10, optB88-vdW and RPBE are single points on those structures. optB88-vdW is close kin to rev-vdW-DF2, so their agreement shows little. RPBE has no dispersion, so it binds large fragments too weakly, to the slab and to each other. A star marks what is adsorbed. Energies are electronic, with no zero-point energy unless they say so. PET-MAD ran with D3 dispersion. The slab is Al48Sc16, with its lowest 32 atoms held, in a cell of 1.16 nm² by 22.5 Å, with a dipole correction. Its k-mesh is 2×2 shifted for structures and 3×3 shifted for energies, which are extrapolated from a Gaussian smearing of 0.2 eV. Each energy had a search for lower electronic states. rev-vdW-DF2's also tested for a magnet, and the other methods have spin only where it found one. Each layer is the lowest that was found with every copy whole and touching the slab, and with no atom of the slab over about 1.8 Å from its site. It has to repeat with the cell, so an order that doesn't fit is missed. Copies may not come within bonding distance, of about 1.25 single bonds, except by metal, Si or B atoms, or as bare P. Nothing here tests a layer against breaking up, or against a compound of the film.", "known_errors": ["Against 9 binding energies of H, O and small molecules on Ru, Rh and Ir, derived from measurements, the mean absolute error was 0.33 eV (29% of the mean size) in rev-vdW-DF2, 0.49 (43%) in r²SCAN+rVV10, 0.33 (29%) in optB88-vdW and 0.29 (25%) in RPBE. In rev-vdW-DF2, all of them were too strong. RPBE's error is mostly that of NH₃ and two alkanes, which it binds too weakly or not at all. In rev-vdW-DF2, 7 differences between them of over 0.2 eV (0.61 on average) were 25% off, and 100% had the right sign. So rev-vdW-DF2 missed our pass mark (0.2 eV and 25%, with differences under 50% off and 85% right in sign). Trends between faces are barely tested. No measured case had a halogen, a precursor or a large ligand, or was on Mo or a compound.", "Against the 7 densest layers seen in vacuum on Ru and Rh, the mean absolute error was 0.10 of a layer (17% of the mean size) in rev-vdW-DF2, 0.14 (23%) in r²SCAN+rVV10, 0.10 (17%) in optB88-vdW and 0.08 (14%) in RPBE. Ours end where one more molecule binds by under 30 kT, partly at assumed temperatures, and Cl's and Br's were 56% and 31% too dense in rev-vdW-DF2, though slow sticking may limit the measured ones. Against 2 measured falls of binding with coverage on Ru, the mean absolute error was 0.18 eV (41% of the mean size) in rev-vdW-DF2, 0.15 (34%) in r²SCAN+rVV10, 0.18 (40%) in optB88-vdW and 0.07 (16%) in RPBE. So rev-vdW-DF2 met our pass mark (20% in the layers, and 0.2 eV and 50% in the falls). No measured case was of a large ligand, or on Mo or a compound.", "For 42 random fragments and faces, a search twice as long from another seed differed by 0.010 eV a copy on average over 216 counts (4% of their mean change with coverage), and 0.24 at worst, where no atom of the slab had moved by over 0.8 Å. Where one had, it was 0.037 eV a copy on average over 69 counts (11% of their mean change with coverage), and 0.23 at worst.", "In 54 random cases with no spin in the narrower cells, VASP's r²SCAN+rVV10 gave the changes in a copy's mean energy with coverage within 0.011 eV of this program's on average (2.4% of their mean size), and 0.05 eV at worst."], "search": "At each count the learned potential PET-MAD began 64 to 96 relaxations, of ordered and random arrangements and of changes to the lowest. Another learned potential also ranked the lowest, with short anneals. DFT relaxed up to 4 of each count, and a lower one may exist.", "reaction": "NH3(g) → NH* + H2(g)", "how_to_read": "A further copy's energy is the mean for those added since the row before. Structures have z from the clean slab's highest atom. Distances between copies leave out H. Only the last listed copy vibrates, with everything else still, and it needn't be a typical one.", "clean_face_in_rev-vdW-DF2": {"sides_Å": [[11.58, 0.0], [-5.79, 10.03]], "repeats_of_its_smallest_cell": 4, "work_function_eV": 4.43, "highest_atoms_Å": "Sc 0.00 0.00 -0.20; Sc -2.90 5.02 -0.20; Sc 5.79 0.00 -0.20; Sc 2.89 5.02 -0.20; Al -2.90 10.00 -0.02; Al -0.01 4.99 -0.02; Al 2.89 10.00 -0.02; Al 5.78 4.99 -0.02; Al 1.43 2.52 0.00; Al -1.46 7.53 0.00; Al 7.22 2.52 0.00; Al 4.33 7.53 0.00; Al -1.43 2.53 -0.02; Al -4.32 7.54 -0.02; Al 4.36 2.53 -0.02; Al 1.47 7.54 -0.02"}, "layers": [{"copies": 1, "per_nm²": 0.9, "each_further_copy_eV": {"rev-vdW-DF2": -1.2, "r²SCAN+rVV10": -1.23, "optB88-vdW": -1.31, "RPBE": -0.71, "range": "0.60 eV, 54% of their mean size (0.11 eV without RPBE)", "signs": "agree"}, "in_rev-vdW-DF2": {"copies_by_their_bonds": {"N to 2 Al and 1 Sc": 1}, "bonds_to_the_slab_Å": {"N–Al": "1.93", "N–Sc": "2.11"}, "mean_bader_charge_e": -1.56, "work_function_eV": 4.21, "largest_move_of_a_slab_atom_Å": 0.12, "the_last_copy's_wavenumbers_cm-1": "396 426 452 546 774 3374", "structure_Å": "N 10.03 0.90 1.02; H 10.03 0.90 2.04"}}, {"copies": 4, "per_nm²": 3.4, "each_further_copy_eV": {"rev-vdW-DF2": -1.34, "r²SCAN+rVV10": -1.45, "optB88-vdW": -1.46, "RPBE": -0.86, "range": "0.60 eV, 47% of their mean size (0.12 eV without RPBE)", "signs": "agree"}, "mean_of_all_copies_eV": {"rev-vdW-DF2": -1.31, "r²SCAN+rVV10": -1.4, "optB88-vdW": -1.42, "RPBE": -0.82}, "in_rev-vdW-DF2": {"copies_by_their_bonds": {"N to 2 Al and 1 Sc": 4}, "bonds_to_the_slab_Å": {"N–Al": "1.89", "N–Sc": "2.14 to 2.16"}, "to_the_nearest_other_copy_Å": "3.25", "mean_bader_charge_e": -1.59, "work_function_eV": 3.64, "largest_move_of_a_slab_atom_Å": 0.26, "the_last_copy's_wavenumbers_cm-1": "390 470 490 578 775 3375", "structure_Å": "N 7.17 5.89 1.09; H 7.25 5.85 2.11; N -4.23 9.13 1.00; H -4.20 9.11 2.02; N 4.28 0.87 1.09; H 4.35 0.83 2.11; N 4.46 4.11 1.00; H 4.49 4.10 2.02"}}, {"copies": 6, "per_nm²": 5.2, "each_further_copy_eV": {"rev-vdW-DF2": -1.14, "r²SCAN+rVV10": -1.17, "optB88-vdW": -1.26, "RPBE": -0.65, "range": "0.61 eV, 58% of their mean size (0.12 eV without RPBE)", "signs": "agree"}, "mean_of_all_copies_eV": {"rev-vdW-DF2": -1.25, "r²SCAN+rVV10": -1.32, "optB88-vdW": -1.37, "RPBE": -0.76}, "in_rev-vdW-DF2": {"copies_by_their_bonds": {"N to 2 Al and 1 Sc": 6}, "bonds_to_the_slab_Å": {"N–Al": "1.88 to 1.93", "N–Sc": "2.11 to 2.16"}, "to_the_nearest_other_copy_Å": "3.23 to 3.65", "mean_bader_charge_e": -1.58, "work_function_eV": 3.17, "largest_move_of_a_slab_atom_Å": 0.29, "the_last_copy's_wavenumbers_cm-1": "370 475 496 521 743 3386", "structure_Å": "N 4.50 4.09 1.01; H 4.58 4.04 2.03; N -4.19 9.10 1.00; H -4.10 9.05 2.02; N 4.30 0.86 1.05; H 4.40 0.80 2.07; N 10.02 0.90 1.02; H 10.01 0.91 2.05; N 1.34 5.91 1.02; H 1.33 5.92 2.05; N 7.19 5.88 1.05; H 7.30 5.82 2.07"}}, {"copies": 8, "per_nm²": 6.9, "each_further_copy_eV": {"rev-vdW-DF2": -1.18, "r²SCAN+rVV10": -1.29, "optB88-vdW": -1.29, "RPBE": -0.68, "range": "0.61 eV, 55% of their mean size (0.11 eV without RPBE)", "signs": "agree"}, "mean_of_all_copies_eV": {"rev-vdW-DF2": -1.23, "r²SCAN+rVV10": -1.31, "optB88-vdW": -1.35, "RPBE": -0.74}, "in_rev-vdW-DF2": {"copies_by_their_bonds": {"N to 2 Al and 1 Sc": 8}, "bonds_to_the_slab_Å": {"N–Al": "1.89 to 1.90", "N–Sc": "2.09 to 2.13"}, "to_the_nearest_other_copy_Å": "3.21", "mean_bader_charge_e": -1.58, "work_function_eV": 2.77, "largest_move_of_a_slab_atom_Å": 0.3, "the_last_copy's_wavenumbers_cm-1": "387 467 488 514 720 3397", "structure_Å": "N 4.50 4.09 1.01; H 4.61 4.02 2.03; N -1.29 4.09 1.01; H -1.18 4.02 2.03; N 1.60 9.10 1.01; H 1.72 9.04 2.03; N -4.19 9.10 1.01; H -4.07 9.04 2.03; N 4.25 0.89 1.07; H 4.30 0.86 2.09; N 10.04 0.89 1.07; H 10.10 0.85 2.09; N 1.35 5.90 1.07; H 1.41 5.87 2.09; N 7.14 5.90 1.07; H 7.20 5.87 2.09"}}, {"copies": 10, "per_nm²": 8.6, "each_further_copy_eV": {"rev-vdW-DF2": -0.91, "r²SCAN+rVV10": -0.95, "optB88-vdW": -1.06, "RPBE": -0.34, "range": "0.72 eV, 88% of their mean size (0.15 eV without RPBE)", "signs": "agree"}, "mean_of_all_copies_eV": {"rev-vdW-DF2": -1.17, "r²SCAN+rVV10": -1.24, "optB88-vdW": -1.29, "RPBE": -0.66}, "in_rev-vdW-DF2": {"copies_by_their_bonds": {"N to 2 Al and 1 Sc": 9, "N to 3 Al": 1}, "bonds_to_the_slab_Å": {"N–Al": "1.87 to 1.93", "N–Sc": "2.09 to 2.17"}, "to_the_nearest_other_copy_Å": "3.00 to 3.23", "mean_bader_charge_e": -1.58, "work_function_eV": 2.52, "largest_move_of_a_slab_atom_Å": 0.39, "the_last_copy_is_bonded": "N to 2 Al and 1 Sc", "the_last_copy's_wavenumbers_cm-1": "436 465 505 545 727 3374", "structure_Å": "N 1.54 5.97 1.07; H 1.70 6.05 2.08; N 4.21 0.91 1.09; H 4.32 0.85 2.11; N 8.47 3.23 1.04; H 8.29 3.28 2.05; N -1.46 6.10 1.04; H -1.59 6.23 2.05; N 4.48 4.13 0.99; H 4.57 4.18 2.01; N -4.23 9.10 0.99; H -4.23 9.00 2.01; N 0.04 3.32 0.85; H 0.25 3.20 1.85; N 7.02 5.97 1.02; H 7.10 5.93 2.04; N 1.58 9.12 1.00; H 1.74 9.03 2.00; N 10.08 0.70 1.07; H 10.09 0.52 2.08"}}, {"copies": 12, "per_nm²": 10.3, "each_further_copy_eV": {"rev-vdW-DF2": -1.26, "r²SCAN+rVV10": -1.36, "optB88-vdW": -1.42, "RPBE": -0.65, "range": "0.77 eV, 66% of their mean size (0.16 eV without RPBE)", "signs": "agree"}, "mean_of_all_copies_eV": {"rev-vdW-DF2": -1.18, "r²SCAN+rVV10": -1.26, "optB88-vdW": -1.31, "RPBE": -0.66}, "in_rev-vdW-DF2": {"copies_by_their_bonds": {"N to 2 Al and 1 Sc": 11, "N to 3 Al": 1}, "bonds_to_the_slab_Å": {"N–Al": "1.86 to 1.93", "N–Sc": "2.08 to 2.13"}, "to_the_nearest_other_copy_Å": "2.77 to 3.12", "mean_bader_charge_e": -1.57, "work_function_eV": 2.44, "largest_move_of_a_slab_atom_Å": 0.65, "the_last_copy_is_bonded": "N to 2 Al and 1 Sc", "the_last_copy's_wavenumbers_cm-1": "402 466 498 534 710 3394", "structure_Å": "N 2.73 6.82 1.00; H 2.50 6.72 2.00; N 4.19 0.98 1.05; H 4.21 1.01 2.07; N 7.39 0.99 1.05; H 7.36 1.01 2.07; N -4.23 9.38 1.05; H -4.21 9.61 2.05; N 4.22 9.38 1.06; H 4.20 9.63 2.06; N -1.39 4.03 0.79; H -1.27 3.91 1.80; N 1.38 4.03 0.79; H 1.27 3.92 1.80; N 4.33 4.03 1.00; H 4.07 3.86 1.98; N 7.24 4.02 1.00; H 7.50 3.86 1.98; N 5.79 6.74 1.62; H 5.79 6.78 2.65; N -2.74 6.81 1.01; H -2.51 6.72 2.00; N -0.01 8.21 1.06; H -0.01 8.25 2.08"}}, {"copies": 14, "per_nm²": 12.1, "each_further_copy_eV": {"rev-vdW-DF2": -0.34, "r²SCAN+rVV10": -0.5, "optB88-vdW": -0.48, "RPBE": 0.45, "range": "0.95 eV, 215% of their mean size (0.16 eV without RPBE)", "signs": "differ, but only by RPBE's"}, "mean_of_all_copies_eV": {"rev-vdW-DF2": -1.06, "r²SCAN+rVV10": -1.15, "optB88-vdW": -1.2, "RPBE": -0.5}, "in_rev-vdW-DF2": {"copies_by_their_bonds": {"N to 2 Al and 1 Sc": 11, "N to 3 Al": 3}, "bonds_to_the_slab_Å": {"N–Al": "1.83 to 1.89", "N–Sc": "2.02 to 2.14"}, "to_the_nearest_other_copy_Å": "2.76 to 3.04", "mean_bader_charge_e": -1.58, "work_function_eV": 2.43, "largest_move_of_a_slab_atom_Å": 0.3, "the_last_copy_is_bonded": "N to 2 Al and 1 Sc", "the_last_copy's_wavenumbers_cm-1": "349 479 530 531 722 3403", "structure_Å": "N 4.34 5.86 1.05; H 4.20 5.79 2.07; N 4.19 0.77 0.96; H 4.24 0.58 1.97; N 5.78 8.55 1.07; H 5.78 8.62 2.10; N 2.91 8.39 0.70; H 2.88 8.55 1.72; N -1.39 5.79 0.99; H -1.29 5.71 2.01; N 7.38 0.77 0.97; H 7.34 0.59 1.97; N 8.85 3.24 1.01; H 8.99 3.37 2.01; N 2.72 3.24 1.00; H 2.58 3.36 2.01; N -2.93 8.39 0.70; H -2.89 8.55 1.72; N 1.38 5.78 1.00; H 1.30 5.69 2.02; N -0.01 8.36 1.04; H -0.01 8.46 2.06; N 7.24 5.85 1.06; H 7.37 5.78 2.08; N 5.79 3.29 0.82; H 5.78 3.30 1.86; N 0.00 1.89 0.87; H 0.00 1.93 1.90"}}, {"copies": 16, "per_nm²": 13.8, "mean_of_all_copies_eV": {"rev-vdW-DF2": -1.04, "r²SCAN+rVV10": -1.13, "optB88-vdW": -1.19, "RPBE": -0.47}, "in_rev-vdW-DF2": {"copies_by_their_bonds": {"N to 2 Al and 1 Sc": 12, "N to 3 Al and 1 Sc": 2, "N to 3 Al": 2}, "bonds_to_the_slab_Å": {"N–Al": "1.81 to 1.95", "N–Sc": "2.06 to 2.58"}, "to_the_nearest_other_copy_Å": "2.78 to 2.94", "mean_bader_charge_e": -1.62, "work_function_eV": 2.36, "largest_move_of_a_slab_atom_Å": 1.08, "the_last_copy_is_bonded": "N to 2 Al and 1 Sc", "the_last_copy's_wavenumbers_cm-1": "366 521 552 671 834 3427", "structure_Å": "N 8.69 1.60 0.13; H 8.68 1.57 1.17; N 0.00 1.72 0.66; H 0.00 1.80 1.68; N -1.50 9.24 1.03; H -1.56 9.70 1.95; N 2.89 6.61 1.55; H 2.89 5.96 2.34; N -1.50 4.13 0.95; H -1.76 3.92 1.92; N 5.79 1.72 0.66; H 5.79 1.80 1.68; N 5.79 6.60 2.04; H 5.80 6.49 3.06; N 1.50 4.13 0.96; H 1.76 3.93 1.94; N 7.29 4.13 0.96; H 7.56 3.93 1.94; N -4.28 9.23 1.02; H -4.22 9.69 1.94; N 4.29 4.13 0.95; H 4.03 3.92 1.93; N 1.51 9.23 1.02; H 1.57 9.69 1.94; N 2.90 1.60 0.13; H 2.89 1.57 1.17; N 4.29 9.24 1.04; H 4.23 9.70 1.96; N 0.00 6.60 2.03; H 0.00 6.49 3.05; N -2.90 6.61 1.54; H -2.90 5.97 2.33"}}], "denser_layers": "With 17 copies PET-MAD's relaxations left no such layer: two copies came within bonding distance (24 starts); one of the slab's atoms left its site (8 starts). DFT didn't try that count. So the last row is where the search ended, and a real layer may saturate before or after it.", "unevenness": "In rev-vdW-DF2 these counts lie above patches of a thinner and a denser layer: 10 (0.35 eV a cell), 14 (0.54 eV a cell). Either the copies gather into islands, or the denser layer rebuilds the face, or the cell or the search missed a lower arrangement.", "whether_the_methods_agree_on_further_copies": {"margin_eV": 0.05, "on_each_member's_sign": {"agree": 6, "disagree": 1}, "on_each_pair's_order": {"agree": 15, "disagree": 1, "too_close_to_tell": 5}}, "doubts": ["Some of these results are doubtful; see the notes after them."], "notes_on_the_results": {"doubts": ["With 16 in the cell, atoms of the slab move by up to 1.1 Å, which the listed structures don't show. So those energies include a lifting of atoms or a rebuilding of the face, which wasn't searched for itself. They can lie several eV a cell above the lowest, so no further copy's energy is listed between such a row and the next."]}, "run_times": ["a search for a fragment's layers with the learned potential PET-MAD (104 atoms): 1,513 s on 16 vCPUs (AMD EPYC).", "anneals by molecular dynamics, and relaxations with a learned potential, and not DFT, 8 runs (66 to 96 atoms): 39 to 121 s each on one shared H100.", "relaxations with a learned potential, and not DFT, 8 runs (66 to 96 atoms): 1 to 2 s each on one shared H100.", "rev-vdW-DF2 relaxation of a slab in our DFT code, 29 runs (64 to 96 atoms): 17 to 79 s each on 16 vCPUs (AMD EPYC).", "rev-vdW-DF2 single point on a slab in our DFT code, with a search for lower electronic states, 10 runs (64 to 96 atoms): 12 to 228 s each on 16 vCPUs (AMD EPYC).", "r²SCAN+rVV10 single point on a slab in our DFT code, with a search for lower electronic states, 9 runs (64 to 96 atoms): 64 to 106 s each on 16 vCPUs (AMD EPYC).", "optB88-vdW single point on a slab in our DFT code, with a search for lower electronic states, 9 runs (64 to 96 atoms): 29 to 42 s each on 16 vCPUs (AMD EPYC).", "RPBE single point on a slab in our DFT code, with a search for lower electronic states, 9 runs (64 to 96 atoms): 18 to 29 s each on 16 vCPUs (AMD EPYC).", "rev-vdW-DF2 force constants of an adsorbate by finite differences in our DFT code, 8 runs (66 to 96 atoms): 93 to 164 s each on 16 vCPUs (AMD EPYC)."]}